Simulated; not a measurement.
{"material": "Au₇In₃", "family": "alloyed compounds of solder joints and wire bonds", "design": {"compound": "Au7In3", "pad_additive": "none", "pad_percent": 10, "solder_additive": "none", "solder_percent": 10}, "formula": "Au7In3", "started_from": "a measured structure of the plain compound (Journal of the Less Common Metals, 1975; Crystallography Open Database 1510587)", "space_group_of_that_start": "P-3", "method": "r²SCAN, at 0 K, with the cell and atoms relaxed and without spin–orbit coupling", "check_against_measurements": {"summary": "For plain compounds the change of volume passed its check against diffraction, where differences between two missed by 1.6 percentage points (root mean square, 106 crystals), or 2.1 for those of Fe and Co (19). So did an additive's effect on it in alloys without Fe or Co, missing by 0.8 in 10 series. The heat was compared with calorimetry on 52 crystals, and on 11 additions, whose effects it missed by 3.7 kJ for each mole of atoms, against a bar of 2.5, and the energy above rivals is unchecked.", "properties": {"change of volume": {"bar": "missed, with an error in an additive's effect of 1.01 percentage points in alloys with Fe or Co, the only ones that missed, against a bar of 1 and 1.7 for predicting no change", "least_change_taken_as_resolved": "2.2 percentage points"}, "heat of reaction": {"bar": "missed, with an error in a change of 11 kJ for each mole of atoms, against a bar of 8 and 27 for predicting no change", "least_change_taken_as_resolved": "11.1 kJ/mol of atoms"}}}, "warnings": "The compound is in the lowest of the ordered structures that were tried, which isn't always the one that is known, and it may form only when hot or under pressure. Most measured compounds of Cu, Ni, Fe and Co give out more heat than is calculated, so a positive heat needn't mean that one doesn't form. The rivals are the elements and a list of binary compounds, calculated in the same way, with no solid solutions or ternary compounds. Phonons aren't tested.", "volume_change_on_forming_from_the_solid_elements_percent": -4.8, "heat_of_formation_kJ_per_mole_of_atoms": -16.38, "energy_above_its_rivals_kJ_per_mole_of_atoms": -0.34, "rivals_lowest_mixture_by_shares_of_the_atoms": {"Au10In3": 0.591, "Au3In2": 0.409}, "largest_move_of_an_atom_on_relaxing_angstrom": 0.37, "largest_strain_of_the_cells_shape_percent": 1.1, "passes_the_test_of_stability": true, "test_of_stability": "On relaxing, no atom moves by over 0.6 Å and the cell's shape strains by at most 12%. The crystal also lies at most 5 kJ for each mole of atoms above its rivals, or, if the compound without additives already lies above its own rivals, at most 5 kJ more than that.", "volume_cubic_angstrom_per_atom": 19.19, "density_g_per_cm3": 14.911, "structure_before_relaxing": {"cell_angstrom": [[12.215, 0.0, 0.0], [-6.1075, 10.5785, 0.0], [0.0, 0.0, 8.509]], "symbols": ["Au", "Au", "Au", "Au", "Au", "Au", "Au", "Au", "Au", "Au", "Au", "Au", "Au", "Au", "Au", "Au", "Au", "Au", "Au", "Au", "Au", "Au", "Au", "Au", "Au", "Au", "Au", "Au", "Au", "Au", "Au", "Au", "Au", "Au", "Au", "Au", "Au", "Au", "Au", "Au", "Au", "Au", "In", "In", "In", "In", "In", "In", "In", "In", "In", "In", "In", "In", "In", "In", "In", "In", "In", "In"], "fractional_positions": [[0.0, 0.0, 0.0], [0.0, 0.0, 0.5], [0.33333, 0.66667, 0.175], [0.66667, 0.33333, 0.825], [0.33333, 0.66667, 0.688], [0.66667, 0.33333, 0.312], [0.013, 0.233, 0.425], [0.987, 0.767, 0.575], [0.767, 0.78, 0.425], [0.233, 0.22, 0.575], [0.22, 0.987, 0.425], [0.78, 0.013, 0.575], [0.037, 0.244, 0.083], [0.963, 0.756, 0.917], [0.756, 0.793, 0.083], [0.244, 0.207, 0.917], [0.207, 0.963, 0.083], [0.793, 0.037, 0.917], [0.087, 0.445, 0.629], [0.913, 0.555, 0.371], [0.555, 0.642, 0.629], [0.445, 0.358, 0.371], [0.358, 0.913, 0.629], [0.642, 0.087, 0.371], [0.108, 0.471, 0.294], [0.892, 0.529, 0.706], [0.529, 0.637, 0.294], [0.471, 0.363, 0.706], [0.363, 0.892, 0.294], [0.637, 0.108, 0.706], [0.108, 0.686, 0.126], [0.892, 0.314, 0.874], [0.314, 0.422, 0.126], [0.686, 0.578, 0.874], [0.578, 0.892, 0.126], [0.422, 0.108, 0.874], [0.139, 0.704, 0.794], [0.861, 0.296, 0.206], [0.296, 0.435, 0.794], [0.704, 0.565, 0.206], [0.565, 0.861, 0.794], [0.435, 0.139, 0.206], [0.022, 0.186, 0.754], [0.978, 0.814, 0.246], [0.814, 0.836, 0.754], [0.186, 0.164, 0.246], [0.164, 0.978, 0.754], [0.836, 0.022, 0.246], [0.14, 0.498, 0.956], [0.86, 0.502, 0.044], [0.502, 0.642, 0.956], [0.498, 0.358, 0.044], [0.358, 0.86, 0.956], [0.642, 0.14, 0.044], [0.167, 0.694, 0.457], [0.833, 0.306, 0.543], [0.306, 0.473, 0.457], [0.694, 0.527, 0.543], [0.527, 0.833, 0.457], [0.473, 0.167, 0.543]]}, "structure_after_relaxing": {"cell_angstrom": [[12.4758, 0.0, 0.0], [-6.2379, 10.8044, -0.0], [0.0, 0.0, 8.542]], "symbols": ["Au", "Au", "Au", "Au", "Au", "Au", "Au", "Au", "Au", "Au", "Au", "Au", "Au", "Au", "Au", "Au", "Au", "Au", "Au", "Au", "Au", "Au", "Au", "Au", "Au", "Au", "Au", "Au", "Au", "Au", "Au", "Au", "Au", "Au", "Au", "Au", "Au", "Au", "Au", "Au", "Au", "Au", "In", "In", "In", "In", "In", "In", "In", "In", "In", "In", "In", "In", "In", "In", "In", "In", "In", "In"], "fractional_positions": [[0.0, 0.0, 0.0], [0.0, 0.0, 0.5], [0.33333, 0.66667, 0.17083], [0.66667, 0.33333, 0.82917], [0.33333, 0.66667, 0.67067], [0.66667, 0.33333, 0.32933], [-0.00764, 0.21855, 0.41979], [1.00764, 0.78145, 0.58021], [0.78145, 0.77381, 0.41979], [0.21855, 0.22619, 0.58021], [0.22619, 1.00764, 0.41979], [0.77381, -0.00764, 0.58021], [0.00757, 0.22617, 0.08017], [0.99243, 0.77383, 0.91983], [0.77383, 0.7814, 0.08017], [0.22617, 0.2186, 0.91983], [0.2186, 0.99243, 0.08017], [0.7814, 0.00757, 0.91983], [0.10175, 0.43347, 0.63269], [0.89825, 0.56653, 0.36731], [0.56653, 0.66829, 0.63269], [0.43347, 0.33171, 0.36731], [0.33171, 0.89825, 0.63269], [0.66829, 0.10175, 0.36731], [0.12703, 0.45653, 0.29591], [0.87297, 0.54347, 0.70409], [0.54347, 0.6705, 0.29591], [0.45653, 0.3295, 0.70409], [0.3295, 0.87297, 0.29591], [0.6705, 0.12703, 0.70409], [0.10177, 0.66827, 0.13267], [0.89823, 0.33173, 0.86733], [0.33173, 0.4335, 0.13267], [0.66827, 0.5665, 0.86733], [0.5665, 0.89823, 0.13267], [0.4335, 0.10177, 0.86733], [0.12707, 0.6705, 0.7959], [0.87293, 0.3295, 0.2041], [0.3295, 0.45657, 0.7959], [0.6705, 0.54343, 0.2041], [0.54343, 0.87293, 0.7959], [0.45657, 0.12707, 0.2041], [-4e-05, 0.17917, 0.75], [1.00004, 0.82083, 0.25], [0.82083, 0.82079, 0.75], [0.17917, 0.17921, 0.25], [0.17921, 1.00004, 0.75], [0.82079, -4e-05, 0.25], [0.14692, 0.48306, 0.96363], [0.85308, 0.51694, 0.03637], [0.51694, 0.66387, 0.96363], [0.48306, 0.33613, 0.03637], [0.33613, 0.85308, 0.96363], [0.66387, 0.14692, 0.03637], [0.14691, 0.66386, 0.46361], [0.85309, 0.33614, 0.53639], [0.33614, 0.48305, 0.46361], [0.66386, 0.51695, 0.53639], [0.51695, 0.85309, 0.46361], [0.48305, 0.14691, 0.53639]]}, "unused_percentage": "Where the design's additive is \"none\", nothing is added, and the percentage beside it has no effect.", "run_times": ["r²SCAN relaxation of the cell, 2 runs (60 atoms): 1,490 to 2,242 s each on 16 vCPUs (AMD EPYC).", "r²SCAN bands in the DFT code (60 atoms): 128 s on 16 vCPUs (AMD EPYC)."]}